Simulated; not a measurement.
{"formula": "Rb2ScUSe4", "space_group": "P2/m", "property": "band gap", "method": {"name": "HSE06, without phonons or spin–orbit coupling", "program": "dft", "known_error": "We have no test on such magnets, and in our tests on four magnetic dioxides of actinides HSE06 missed the measured gap by 0.3 eV on average."}, "notes": ["HSE06 with spin–orbit coupling isn't set up here for magnets.", "Spin–orbit coupling, which is left out, splits a partly filled f shell, and may change this gap markedly.", "Coordinates of k are in the reciprocal axes of the conventional cell.", "The remaining notes are on the crystal's structure and ground state.", "A partly filled 5f shell has several states in r²SCAN, and a calculation can end in one that is up to 0.1 eV per atom above the lowest, with another gap and another ranking of the magnetic orders.", "The ground state's moments on uranium are the spins alone, without the orbital moments that spin–orbit coupling brings. The real moments on uranium, and their order, may be quite different, or they may vanish.", "r²SCAN puts the filled 5f levels of uranium too high and the empty ones too low, which can close a gap, and then makes its magnetic order unreliable.", "r²SCAN+rVV10 can give a metal moments that are too large, or that the real one lacks, and can choose the wrong order."], "caution": "The crystal's structure or ground state is in some doubt; see the notes after the results.", "values": {"band_gap_eV": 0.67, "gap_type": "direct", "valence_top_at": "Γ", "conduction_bottom_at": "Γ", "least_direct_gap_eV": 0.67, "band_gap_with_spin_orbit_eV": null}, "structure": {"cell": {"a": 7.205, "b": 4.171, "c": 8.237, "beta": 106.89}, "sites": [["Rb", "1a", 0, 0, 0], ["Rb", "1e", 0.5, 0.5, 0], ["Sc", "1f", 0, 0.5, 0.5], ["U", "1g", 0.5, 0, 0.5], ["Se", "2m", 0.2157, 0, 0.6909], ["Se", "2n", 0.2503, 0.5, 0.3017]], "relaxed_in": "r²SCAN+rVV10", "starting_structure": "a calculated one from the Alexandria database"}, "ground_state": {"method": "r²SCAN+rVV10", "program": "dft", "energy_above_hull_meV_per_atom": 19, "band_gap_eV": 0.0, "band_gap_with_spin_orbit_eV": 0.0, "magnetic_order": "ferromagnetic", "kind_of_order_is_decided_in_this_method": false}, "notes_on_the_results": {"notes": ["Both edges belong to the majority spin.", "The valence bands are as high at the zone-boundary point k = (0.5, 0, −0.5), to within 0.01 eV.", "The conduction bands are as low at the zone-boundary point k = (0.5, 0.5, −0.5), to within 0.01 eV.", "The structure was relaxed as a metal's, since r²SCAN+rVV10 leaves it no gap.", "The remaining notes are on the crystal's structure and ground state.", "The magnetic order is undecided, since the lowest states are too close to rank with confidence.", "The ground state's bands, in r²SCAN+rVV10, touch or overlap only slightly, and that functional can close a real gap.", "Spin–orbit coupling takes the ground state's density of states at the Fermi level from 0.07 to 0.11 per eV per atom."]}, "run_times": {"this_property": ["HSE06 single point with band energies, 3 runs (8 atoms, 72 k-points, spin-polarised): from 6.5 min to 52 min (both of those: bands at 6 k-points) on 16 vCPUs, summing to 80 min.", "PBEsol+U single point, 2 runs (8 atoms, 12 k-points, spin-polarised): 11 to 74 s each on 4 vCPUs (Intel Xeon).", "PBEsol+U search for the lowest filling of the orbitals (8 atoms, 12 k-points, spin-polarised, light settings): 81 s on 4 vCPUs (Intel Xeon).", "Together these used 21 vCPU-hours."]}}